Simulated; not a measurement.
{"film": "amorphous In–Zn oxide (In:Zn = 2:1)", "defect": "one added H", "method": "Plane-wave PAW DFT in VASP 6.6.1, with the potentials In_d, Ga_d_GW, Zn, O and H, at 450 eV, in a periodic amorphous cell of about 72 metal atoms, made self-consistent at the one k-point (¼, ¼, ¼). Each run begins with a rough one in PBEsol, which in a charged cell gives a BRMIX warning, as it starts from neutral atoms. Every run is a single point at a structure that r²SCAN relaxed in our DFT code, in a cell that a learned potential had quenched. A defect's structure is a minimum from a search about one site. It needn't be the lowest there, nor its charge the stable one. The cell has one defect for about 100 O, and a uniform background cancels any charge. Its O are matched to the perfect film's by the least movement, which also names any vacant site, and a distance from the defect is from the nearest of that site and its H. The O K edge is the absorption of X-rays by one O's 1s electron, in the dipole approximation, as the mean of three polarisations. The cell is made self-consistent, without spin, with a whole 1s electron or half of one taken from that O and from the cell, in the meta-GGA r²SCAN or LAK. With that density held, the empty levels are found at four special k-points. A line's energy is its level, plus the cost in total energy of the whole hole in the same functional, plus one constant for each method, which puts crystalline ZnO's highest peak at 537.6 eV, the median of seven published spectra, which span 1.1 eV. Lines are Gaussians, 1 eV wide at half height, and there are no vibrations or excitations of a second electron. Everything is for 528 to 548 eV. The edge is where the cross-section first reaches 0.25 Mb, the mean energy is weighted by it, and a peak is a maximum that stands out by 3% of the highest. An initial-state shift is the depth of r²SCAN's 1s level with no hole, less the mean in the perfect cell. For that, the levels of the half of the atoms that lie furthest from the defect are aligned with the perfect cell's. The O is the hydroxyl's, or at a vacancy the one within 4 Å whose level the vacancy changes most, up or down. It's compared with the O at the same site of the perfect film. A film's spectrum would be the mean over all its O. The initial-state shifts aren't corrected for the charged defect's periodic images or background. In, Ga and Zn count as bonded to O within 2.65, 2.35 and 2.5 Å, and to H within 2.45, 2.2 and 2.25, and H to O within 1.3.", "film's_making": "The film is modelled by 8 cubic, periodic and stoichiometric cells of 168 atoms, with no surface and no hydrogen of their own. A learned potential cooled each from a melt, at 30 K/ps from 1,900 to 700 K, at no pressure. Most compositions were cooled more slowly, but those like this one then tend to crystallise. r²SCAN relaxed the cells to zero pressure, though a cube keeps a shear stress of about 1 GPa, and aged them: it put a vacancy (neutral, and +2) or a proton at each O, or a hydride beside each metal atom, relaxed, undid that and relaxed again, and kept any form that was over 0.04 eV lower with no O–O or metal–metal bond. A wider search can still find lower ones. A sputtered or ALD film isn't made so, and its structure may differ.", "known_errors": "At three sites in r²SCAN with a whole hole, a 3×3×3 mesh in place of the four k-points changed the cross-section by 1% on average, and moved the edge and peaks by at most 0.1 eV, though a faint peak can come or go. No larger cell was tried, and no second code has repeated a spectrum.", "lab_check": "Six measured peaks of crystalline β-Ga₂O₃, In₂O₃ and Mg(OH)₂ were compared with our nearest ones. On the scale that we had fixed beforehand, from the highest peaks of ZnO and MgO, r²SCAN's with a whole hole were 1.0 eV off on average, or 30% of the peaks' spacing, which misses our bar of 15%. That matched different peaks of MgO, so after seeing the spectra we set the scale here on ZnO alone. On it the miss is 0.5 eV (15%) with a whole hole in either functional, which is no fresh test. Half a hole does as well on the oxides, but gives no separate first peak in the hydroxide. The heights weren't checked, and we found no measured spectrum of a film like these or of a defect.", "series": "O K edges: added H atoms in amorphous In–Zn oxide (In:Zn = 2:1)", "cell": {"name": "cell 4, site 95", "atoms_with_no_defect": "In48 Zn24 O96", "side_Å": 13.02, "film's_density_g/cm³": 6.48}, "charge": "+1", "hydrogen_is": "a hydroxyl", "atoms_within_4_Å_of_the_defect_or_described_below,_by_their_numbers_in_this_cell,_xyz_in_Å": "H 168: 0.00 0.00 0.00; O 155: -0.07 -0.94 0.23; O 95: -1.09 1.38 1.65; In 26: -0.73 -0.51 2.39; In 15: -0.83 -1.81 -1.66; O 87: 2.70 -0.11 -0.28; In 42: 1.96 -1.71 1.18; O 137: -1.83 0.26 -2.25; O 89: 1.59 0.90 2.49; O 130: 0.95 2.41 -2.05; O 161: 1.19 -2.24 -2.15; In 41: 2.43 0.93 -2.12; In 14: 0.55 2.70 2.13; O 78: 0.68 -2.06 2.79; O 167: -2.90 -2.00 -1.08; In 34: 3.30 1.28 1.15; O 159: -2.05 -2.23 2.29; O 162: 2.09 3.13 0.65; O 105: 1.34 0.06 -3.68; In 10: -2.12 2.37 -2.30; In 45: -2.45 2.88 1.08; O 128: 0.96 -3.81 0.71", "O": "atom 155", "is": "a hydroxyl's O", "neighbours_(and_how_many_O_each_metal_has)": "In at 2.21 Å (6 O), In at 2.30 Å (5 O), In at 2.37 Å (6 O); H at 0.970 Å", "from_the_defect_Å": 0.97, "in_the_perfect_film": "In at 2.08 Å (6 O), In at 2.12 Å (5 O), In at 2.14 Å (5 O)", "moved_from_there_Å": 0.23, "initial-state_shift_in_r²SCAN_eV": 1.05, "of_which_the_change_from_the_perfect_film_eV": 1.69, "absorption_in_the_perfect_film": {"cross-section_in_Mb_at_every_0.5_eV_from_528_eV": {"r²SCAN, whole hole": "0.00 0.00 0.00 0.01 0.03 0.09 0.22 0.41 0.70 0.99 1.03 0.82 0.58 0.52 0.55 0.58 0.57 0.56 0.54 0.53 0.60 0.66 0.67 0.67 0.65 0.57 0.49 0.43 0.44 0.46 0.40 0.32 0.28 0.28 0.30 0.32 0.34 0.35 0.36 0.36 0.36", "r²SCAN, half a hole": "0.00 0.00 0.01 0.03 0.08 0.15 0.25 0.41 0.68 0.97 1.11 0.95 0.72 0.66 0.68 0.69 0.67 0.65 0.62 0.65 0.71 0.75 0.79 0.86 0.80 0.68 0.58 0.56 0.60 0.56 0.45 0.38 0.36 0.35 0.35 0.37 0.39 0.40 0.41 0.40 0.38", "LAK, whole hole": "0.00 0.00 0.00 0.01 0.03 0.10 0.23 0.42 0.71 0.98 1.00 0.81 0.60 0.55 0.57 0.57 0.54 0.53 0.51 0.50 0.56 0.64 0.64 0.63 0.61 0.56 0.48 0.42 0.43 0.44 0.38 0.31 0.28 0.28 0.29 0.32 0.34 0.34 0.35 0.35 0.35"}, "peaks_in_eV_(and_Mb)": {"r²SCAN, whole hole": "532.8 (1.05), 535.7 (0.58), 539.6 (0.67)", "r²SCAN, half a hole": "533.0 (1.11), 539.5 (0.86), 542.1 (0.60), 547.0 (0.41)", "LAK, whole hole": "532.8 (1.03), 538.8 (0.65)"}, "edge_eV": {"r²SCAN, whole hole": 531.1, "r²SCAN, half a hole": 531.0, "LAK, whole hole": 531.07}, "mean_energy_eV": {"r²SCAN, whole hole": 538.22, "r²SCAN, half a hole": 538.31, "LAK, whole hole": 538.16}}, "absorption_with_the_defect": {"cross-section_in_Mb_at_every_0.5_eV_from_528_eV": {"r²SCAN, whole hole": "0.00 0.00 0.00 0.00 0.00 0.00 0.00 0.00 0.02 0.07 0.16 0.37 0.68 1.16 1.62 1.62 1.14 0.68 0.53 0.56 0.65 0.71 0.73 0.74 0.76 0.75 0.63 0.51 0.48 0.49 0.49 0.47 0.48 0.49 0.44 0.37 0.32 0.31 0.34 0.37 0.35", "r²SCAN, half a hole": "0.00 0.00 0.00 0.00 0.00 0.00 0.00 0.01 0.03 0.07 0.16 0.29 0.50 0.79 1.01 1.10 1.12 0.99 0.84 0.79 0.80 0.82 0.84 0.90 1.02 0.98 0.79 0.69 0.66 0.61 0.59 0.59 0.63 0.64 0.55 0.45 0.38 0.39 0.44 0.44 0.41", "LAK, whole hole": "0.00 0.00 0.00 0.00 0.00 0.00 0.00 0.00 0.03 0.09 0.19 0.40 0.74 1.26 1.71 1.55 1.02 0.62 0.49 0.54 0.63 0.69 0.70 0.69 0.68 0.69 0.63 0.51 0.47 0.49 0.50 0.48 0.48 0.48 0.43 0.36 0.32 0.30 0.32 0.35 0.34"}, "peaks_in_eV_(and_Mb)": {"r²SCAN, whole hole": "535.2 (1.69), 540.2 (0.76)", "r²SCAN, half a hole": "535.8 (1.12), 540.2 (1.04), 544.2 (0.65), 547.2 (0.45)", "LAK, whole hole": "535.1 (1.73), 538.7 (0.70)"}, "edge_eV": {"r²SCAN, whole hole": 533.25, "r²SCAN, half a hole": 533.37, "LAK, whole hole": 533.19}, "mean_energy_eV": {"r²SCAN, whole hole": 539.1, "r²SCAN, half a hole": 539.76, "LAK, whole hole": 539.03}}, "change_from_the_perfect_film_eV": {"edge": {"r²SCAN, whole hole": 2.15, "r²SCAN, half a hole": 2.38, "LAK, whole hole": 2.11}, "mean energy": {"r²SCAN, whole hole": 0.88, "r²SCAN, half a hole": 1.45, "LAK, whole hole": 0.87}}, "run_times": ["r²SCAN ground state, with core levels and field gradients, in VASP, 2 runs (168 to 169 atoms): 496 to 707 s each on 16 vCPUs (AMD EPYC, Intel Xeon).", "r²SCAN single point with a core hole, and its absorption at that density, in VASP, 2 runs (168 to 169 atoms): 2,088 to 2,516 s each on 16 vCPUs (Intel Xeon).", "r²SCAN single point with half a core hole, and its absorption at that density, in VASP, 2 runs (168 to 169 atoms): 2,031 to 2,054 s each on 16 vCPUs (AMD EPYC, Intel Xeon).", "LAK single point with a core hole, and its absorption at that density, in VASP, 2 runs (168 to 169 atoms): 1,723 to 2,865 s each on 16 vCPUs (Intel Xeon).", "LAK ground state, with core levels and field gradients, in VASP, 2 runs (168 to 169 atoms): 789 to 925 s each on 16 vCPUs (AMD EPYC, Intel Xeon)."]}